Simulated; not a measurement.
{"formula": "CoPdAl2", "space_group": "P4/mmm", "property": "Bader charges", "method": {"name": "r²SCAN, with Bader's analysis of the density", "program": "our DFT code", "known_error": "In our tests on over 100 crystals, our DFT code's and VASP's mean charges of an element differed by 0.01 e in the median, and by about 0.3 e at most, in perchlorates, where our DFT code's match a calculation with all the electrons."}, "notes": ["A Bader charge is not an oxidation state: in a salt it's usually smaller, and in an alloy it also counts how the atoms share the space.", "Our own script averages the atoms' charges, and gives any maximum of the density on a bond between two like atoms of a non-metal or metalloid to those atoms.", "Electrons between the atoms, as in an electride, count as an atom's unless the density has a maximum there.", "The remaining notes are on the crystal's structure and ground state.", "r²SCAN puts the magnetic metals Cr, Fe and Co too low in energy beside many of their compounds, so one that has been made can seem unstable, most of all where that element is among its competing phases.", "r²SCAN can give a metal moments that are too large, or that the real one lacks, and can choose the wrong order."], "structure": {"cell": {"a": 2.944, "c": 5.933}, "sites": [["Co", "1a", 0, 0, 0], ["Pd", "1b", 0, 0, 0.5], ["Al", "2h", 0.5, 0.5, 0.227]], "relaxed_in": "r²SCAN", "starting_structure": "a calculated one from the Alexandria database"}, "values": {"mean_charges_e": {"Co": -2.04, "Pd": -1.7, "Al": 1.87}, "mean_basin_volumes_Å3": {"Co": 18.6, "Pd": 20.9, "Al": 5.9}}, "ground_state": {"method": "r²SCAN", "program": "our DFT code", "energy_above_hull_meV_per_atom": 15, "magnetic_order": "ferromagnetic"}, "run_times": {"this_property": ["Our DFT code, r²SCAN single point with Bader charges (4 atoms, 4,096 k-points, spin-polarised): 57 s on 4 vCPUs (AMD EPYC)."]}}